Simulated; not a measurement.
{"formula": "Ta5W", "space_group": "P4/mmm", "property": "Bader charges", "method": {"name": "r²SCAN, with Bader's analysis of the density", "program": "our DFT code", "known_error": "In our tests on over 100 crystals, our DFT code's and VASP's mean charges of an element differed by 0.01 e in the median, and by about 0.3 e at most, in perchlorates, where our DFT code's match a calculation with all the electrons."}, "notes": ["Sites are numbered by element in the order of the structure's list, and are given only where an element's atoms differ by 0.05 e or more.", "A Bader charge is not an oxidation state: in a salt it's usually smaller, and in an alloy it also counts how the atoms share the space.", "Our own script averages the atoms' charges, and gives any maximum of the density on a bond between two like atoms of a non-metal or metalloid to those atoms.", "Electrons between the atoms, as in an electride, count as an atom's unless the density has a maximum there.", "The values leave out spin–orbit coupling."], "structure": {"cell": {"a": 3.269, "c": 9.903}, "sites": [["Ta", "1a", 0, 0, 0], ["Ta", "2g", 0, 0, 0.341], ["Ta", "2h", 0.5, 0.5, 0.1673], ["W", "1d", 0.5, 0.5, 0.5]], "relaxed_in": "r²SCAN", "starting_structure": "a calculated one from the Alexandria database"}, "values": {"mean_charges_e": {"Ta": 0.16, "W": -0.78}, "charges_of_unlike_sites_e": {"Ta1": -0.02, "Ta2": 0.38, "Ta3": 0.02}, "mean_basin_volumes_Å3": {"Ta": 17.3, "W": 19.5}}, "ground_state": {"method": "r²SCAN", "program": "our DFT code", "energy_above_hull_meV_per_atom": 14, "magnetic_order": "none"}, "run_times": {"this_property": ["Our DFT code, r²SCAN single point with Bader charges (6 atoms, 864 k-points): 35 s on 4 vCPUs (Intel Xeon)."]}}